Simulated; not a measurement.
{"formula": "PbLuAuS3", "space_group": "Cmcm", "property": "refractive index and optical absorption", "method": {"name": "r²SCAN by independent particles, moved to HSE06's gap, without excitons, local fields, phonons or spin–orbit coupling", "program": "dft", "known_error": "In our tests on 54 crystals with direct gaps over 1.2 eV, it missed the refractive index measured below the gap by 3% on average, while Abbe numbers were about a quarter too high, and absorption near the edge was often only half the measured."}, "notes": ["If p, d or f levels of Pb and Au form a band edge, spin–orbit coupling mixes them, which can brighten a weak or forbidden transition, though not one that parity forbids, and can shrink the spread between polarisations.", "The onsets share the error of HSE06's gap. In our tests on 56 compounds of Tl, Pb or Bi, HSE06 without spin–orbit coupling missed the measured gap by 0.5 eV on average, and was usually too wide.", "The remaining notes are on the crystal's structure and ground state.", "Without spin–orbit coupling, the gap in r²SCAN of a compound of Pb, Bi or Po can be far wider than the real one, as it is in PbTe and Bi₂Te₃.", "With spin–orbit coupling a gap in r²SCAN is usually too narrow, so it needn't be nearer the real one than the gap without."], "caution": "Some of these results are doubtful; see the notes after them.", "values": {"refractive_index_at_long_wavelengths": 2.9, "electronic_permittivity": 8.4, "refractive_index_at_589_nm": 3.32, "refractive_index_at_589_nm_by_polarisation": {"along a": 3.13, "along b": 3.47, "along c": 3.34}, "birefringence_at_long_wavelengths": 0.19, "birefringence_at_589_nm": 0.338, "abbe_number": null, "onset_of_direct_absorption_at_1_per_μm_eV": 2.45, "onset_above_band_gap_eV": 0.64, "onset_of_direct_absorption_at_10_per_μm_eV": 2.66, "direct_absorption_at_589_nm_per_μm": 0, "efficiency_of_an_ideal_solar_cell_0.5_μm_thick_by_direct_absorption_percent": 10.9}, "structure": {"cell": {"a": 4.016, "b": 14.26, "c": 10.255}, "sites": [["Pb", "4c", 0, 0.3079, 0.25], ["Lu", "4a", 0, 0, 0], ["Au", "4c", 0, 0.6419, 0.25], ["S", "4c", 0, 0.9447, 0.25], ["S", "8f", 0, 0.3735, 0.5253]], "relaxed_in": "r²SCAN", "starting_structure": "a calculated one from the Open Quantum Materials Database"}, "ground_state": {"method": "r²SCAN", "program": "dft", "energy_above_hull_meV_per_atom": 28, "magnetic_order": "none"}, "notes_on_the_results": {"notes": ["Every transition is moved up by 0.31 eV, which makes the least direct gap 2.12 eV, as in HSE06. The band gap in HSE06 is 1.81 eV, and without phonons nothing is absorbed between the two.", "The transition across r²SCAN's least direct gap, at Γ, is forbidden or nearly so: its Kane energy 2|p|²/m is under 0.01 eV. The first transition at that point whose mean Kane energy is 1 eV or more lies 0.59 eV higher.", "Direct absorption that is under 1 per μm, but can still matter in a thick piece, begins at the least direct gap of 2.12 eV.", "Some polarisation reaches 1 per μm at 2.28 eV, and at 2.58 eV all of them do, a spread of 0.30 eV. By axis, it is first reached at 2.58 eV along a, 2.28 eV along b and 2.58 eV along c.", "Up to 9 eV, the mean ε₂, smoothed by 0.1 eV, has peaks of 14 at 4.3 eV and 5.6 at 7.6 eV.", "The mean index rises by 0.6053 from 656 to 486 nm, for an Abbe number of 3.8, which doesn't count, since the crystal absorbs at or near those wavelengths.", "Sunlight (AM1.5G) offers 19.3 mA/cm² above the band gap of 1.81 eV, of which a film 500 nm thick on a mirror, with no reflection at its front, absorbs 8.0 by direct transitions. With only the radiative loss of a perfect absorber with that gap, a film's efficiency would be 10.9%. With so indirect a gap a real film also absorbs with a phonon's help, as silicon does, and could be far more efficient.", "Spin–orbit coupling, which is left out, narrows the least direct gap by 0.25 eV, and may move the onsets by as much. The absorption at 589 nm could then be much stronger. A solar cell's efficiency could be far from this one."]}, "run_times": {"this_property": ["HSE06 single point with band energies (12 atoms, 48 k-points, bands at 2 k-points): 34 s on 16 vCPUs (Intel Xeon).", "r²SCAN single point with independent-particle optics (12 atoms, 81 k-points, 141 bands, k·p interpolation between the k-points): 84 s on 4 vCPUs (Intel Xeon).", "r²SCAN single point with independent-particle optics (12 atoms, 81 k-points, 1 k-point for the optics, 32 empty bands): 31 s on 4 vCPUs (Intel Xeon).", "Together these used 17 vCPU-minutes."]}}